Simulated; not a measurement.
{"formula": "CuCoF5", "space_group": "Immm", "property": "Bader charges", "method": {"name": "r²SCAN+U (U = 3 eV on Cu and 2.3 eV on Co), with Bader's analysis of the density", "program": "our DFT code", "known_error": "In our tests on over 100 crystals, our DFT code's and VASP's mean charges of an element differed by 0.01 e in the median, and by about 0.3 e at most, in perchlorates, where our DFT code's match a calculation with all the electrons."}, "notes": ["Sites are numbered by element in the order of the structure's list, and are given only where an element's atoms differ by 0.05 e or more.", "A Bader charge is not an oxidation state: in a salt it's usually smaller, and in an alloy it also counts how the atoms share the space.", "Our own script averages the atoms' charges, and gives any maximum of the density on a bond between two like atoms of a non-metal or metalloid to those atoms.", "The remaining notes are on the crystal's structure and ground state.", "In our tests on five chlorides and bromides, the gap in r²SCAN with a U was up to 1.5 eV too narrow. We have tested no fluoride, whose gap may be several eV too narrow.", "r²SCAN+U can choose the wrong magnetic order, or give one to a crystal that really has none.", "Where Cu is beyond divalent, the gap and the moments can be false: r²SCAN with a U gave both to LaCuO₃, whose films are paramagnetic metals (Wang et al., arXiv:2504.07369, 2025)."], "caution": "The crystal's structure or ground state is in some doubt; see the notes after the results.", "structure": {"cell": {"a": 3.575, "b": 6.312, "c": 8.055}, "sites": [["Cu", "2a", 0, 0, 0], ["Co", "2c", 0.5, 0.5, 0], ["F", "2b", 0, 0.5, 0.5], ["F", "4g", 0, 0.3113, 0], ["F", "4i", 0, 0, 0.2815]], "relaxed_in": "r²SCAN+U (U = 3 eV on Cu and 2.3 eV on Co)", "starting_structure": "a calculated one from the Alexandria database"}, "values": {"mean_charges_e": {"Cu": 1.49, "Co": 1.96, "F": -0.69}, "charges_of_unlike_sites_e": {"F1": -0.72, "F2": -0.72, "F3": -0.64}, "mean_basin_volumes_Å3": {"Cu": 8.7, "Co": 8.6, "F": 14.7}}, "ground_state": {"method": "r²SCAN+U", "program": "our DFT code", "energy_above_hull_meV_per_atom": 96, "magnetic_order": "antiferromagnetic"}, "notes_on_the_results": {"notes": ["The remaining notes are on the crystal's structure and ground state.", "Another structure of this formula, one built by analogy with a form of AgCoF₅, in space group C2/c, lies 72 meV per atom below the crystal."]}, "run_times": {"this_property": ["Our DFT code, r²SCAN+U single point with Bader charges (14 atoms, 243 k-points, spin-polarised): 25 s on 16 vCPUs (AMD EPYC)."]}}